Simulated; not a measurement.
{"material": "amorphous GaYO₃ on 4H-SiC", "family": "amorphous insulators on GaN and silicon carbide", "design": {"channel": "4H-SiC", "host": "Y", "guest": "Ga", "share": 0.5, "nitrogen": 0}, "what": "band alignment of amorphous GaYO₃ on 4H-SiC(0001)", "method": "The line-up is the mean of 10 stacks in r²SCAN, and the insulator's edges are the median of 6 vibrating cells in dielectric-dependent PBE0. All were quenched with the learned potential PET-MAD. The channel's edges are HSE06's, with spin–orbit coupling. The code is our DFT code, but for the channel's lattice and spin–orbit shift and the permittivity, which are VASP's. The interfaces are abrupt, with no interlayer. A stack has a gap if r²SCAN gives it over 0.3 eV at its one k-point. The others are averaged in, and the barriers are unsound if they are the majority. The optical permittivity is from r²SCAN in VASP.", "check_against_measurements": {"summary": "Barriers for holes were compared with 18 photoemission values from three groups, mostly of simple oxides on GaN. A change of insulator within one group's values was 0.63 eV off, against 1.03 eV for predicting no change, but among the metal oxides alone it was hardly better than predicting no change. Barriers for electrons failed the same check (1.6 eV off, no better than no change), and oxynitrides, the interface's own dipole and the other properties are unchecked.", "properties": {"barrier for holes": {"bar": "missed, with an error in a change of 0.63 eV, where 0.5 was allowed and predicting no change gives 1.03", "least_change_taken_as_resolved": "0.65 eV"}}, "failed": {"barrier for electrons": "an error in a change of 1.63 eV, against a bar of 0.50 and 1.60 for predicting no change"}}, "known_limit": "Against 12 measured cases on GaN and SiC, ten of this method's conduction edges were within about 0.8 eV, as often high as low. MgO's was about 3 eV too low, and that of an oxide of Al and Ti 1.5 eV too high. So a change in the barrier for electrons between insulators was no better than predicting none.", "caveats": ["By our own rule, a cell is partly crystallised if its cations' strongest Bragg peak is over half a perfect crystal's. Glassy ones have 0.15 to 0.4 of it, and some lie between.", "The hybrid's gaps of these glasses can miss those of real films by about 2 eV either way. Silica's is 9.9 eV against a measured 8.9 (Afanas'ev and Stesmans, 2000), and MgO's barriers on GaN are 2.3 eV for holes and 0.1 for electrons, against a measured 1.2 and 2.8 (Supardan and colleagues, 2019)."], "percent_of_stacks_with_a_gap": 90.0, "channel_gap_ev": 3.137, "values": {"electron_barrier_ev": -0.238, "hole_barrier_ev": 2.525, "insulator_gap_ev": 5.424, "density_g_cm3": 4.961, "optical_permittivity": 3.523}, "standard_errors_of_sampling": {"electron_barrier_ev": 0.127, "hole_barrier_ev": 0.138, "insulator_gap_ev": 0.091, "density_g_cm3": 0.055, "optical_permittivity": 0.032}, "partly_crystallised_but_counted_with_the_rest": {"stacks": "0 of 10", "cells_of_the_glass": "0 of 6"}, "definitions": "The barrier for holes is the channel's valence edge less the insulator's, and that for electrons is the insulator's conduction edge less the channel's. By our own rule, the glass's valence edge passes over one filled level for every 20 anions, which in oxides usually puts it 0.2 to 0.7 eV under the highest, and with nitrogen can put it further. Its conduction edge passes over up to as many empty levels that are spread over fewer than ten atoms.", "run_times": ["r²SCAN and HSE06 on the channel's crystal in our DFT code (8 atoms): 8 s on 16 vCPUs (Intel Xeon).", "melt, quench and vibrations of the glass with PET-MAD, 6 runs (110 atoms): 2,255 to 2,352 s each on 4 vCPUs (AMD EPYC).", "r²SCAN relaxation of the glass in our DFT code, 6 runs (110 atoms): 158 to 882 s each on 16 vCPUs (AMD EPYC, Intel Xeon).", "levels of the glass in our DFT code, once with HSE06 and twice with dielectric-dependent PBE0, 6 runs (110 atoms): 280 to 1,529 s each on 16 vCPUs (AMD EPYC, Intel Xeon).", "melt and quench of the insulator on the channel with PET-MAD, 10 runs (280 atoms): 622 to 1,478 s each on 16 vCPUs (AMD EPYC, Intel Xeon).", "r²SCAN relaxation of the stack in our DFT code, 10 runs (376 atoms): 293 to 908 s each on 16 vCPUs (AMD EPYC, Intel Xeon)."]}